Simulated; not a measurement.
{"step": "NiCp(NO)* → Ni(NO)* + (Cp)*", "covered_by": "Si*, 3 in the cell, or 2.6 a nm²", "abbreviations": {"Cp": "cyclopentadienyl, C5H5"}, "face": "NiSi(111)", "about": "Part of a network of reactions for the thermal atomic layer deposition of NiSi on itself. The slab was cut from the crystal at rev-vdW-DF2's lattice (a = 5.156, b = 3.364, c = 5.600 Å), and is 8.2 Å thick, with its lowest 57% of atoms held and Ni and Si outermost. In rev-vdW-DF2 it had the lowest surface energy, by only 1 to 3%, of 39 endings of 9 low-index faces that aren't polar, each in its smallest cell, at chemical potentials midway between those of the film's equilibria with its two neighbouring solids. In rev-vdW-DF2's tests of this slab with Cl, CO and an adatom, a finer k-mesh than the energies' moved an energy of adsorption by up to 0.01 eV (0.8%), a wider cell (where the site was the same) by 0.009 eV (0.7%), and more held layers by 0.03 eV (2.3%), where the percentages are of those energies' mean size.", "method": "Plane-wave PAW DFT in our DFT code. rev-vdW-DF2 made the structures and vibrations, from starts that learned potentials proposed, and r²SCAN+rVV10, optB88-vdW and RPBE are single points on those structures. optB88-vdW is close kin to rev-vdW-DF2, so their agreement shows little. RPBE has no dispersion, so it binds large fragments too weakly, to the slab and to each other. A star marks what is adsorbed. Energies are electronic, with no zero-point energy unless they say so. PET-MAD ran with D3 dispersion. The slab is Ni42Si48, with its lowest 51 atoms held, in a cell of 1.16 nm² by 25 Å, with a dipole correction. Its k-mesh is 2×2 shifted for structures and 3×3 shifted for energies, which are extrapolated from a Gaussian smearing of 0.2 eV. Each energy had a search for lower electronic states. rev-vdW-DF2's also tested for a magnet, and the other methods have spin only where it found one. In a bond or a structure the slab's atoms are marked (s) and the layer's (l), and z is from the slab's highest atom under the layer alone. Atoms count as bonded within 1.22 times the sum of their covalent radii plus 0.1 Å, and hollows of different stacking aren't told apart. Wavenumbers are with the slab held still, so by the reduced mass the stretch of a bond to one of its atoms is too low, by up to about half where that atom is much the lighter. The layer is held still too, so the stretch of a heavy atom's bond to one of its light atoms can be several times too low. The layer serves as the surface. Its atoms stay near their places in the lowest arrangement found in which all touch the slab, and none of the slab's moves by over about 1.8 Å. Each energy is taken against that layer alone. Whatever the equation names is added to the whole layer. Whether such a layer would form, or last at a process's temperature, isn't tested here. Each reactant and product is at its lowest found, in a cell of its own with the whole layer.", "the_layer_alone_in_rev-vdW-DF2": {"copies_by_their_bonds": {"Si to 2 Ni and 3 Si": 3}}, "search": "The learned potential PET-MAD began 64 scans, and refined the lowest. DFT tried 2 of its lowest paths, and a lower one may exist. Moves between sites are taken to be faster than the step.", "known_errors": ["Against 15 barriers of small molecules on Ru, Rh, Ir and NiAl, derived from measurements (three are those of functionals that match molecular beams, one of them RPBE), the mean absolute error was 0.41 eV (46% of the mean size) in rev-vdW-DF2, 0.50 (55%) in r²SCAN+rVV10, 0.35 (39%) in optB88-vdW and 0.16 (18%) in RPBE. On average rev-vdW-DF2 put the 7 from the gas 0.56 eV (77%) too low, the 5 splittings on the surface 0.29 eV (31%) too low and the 3 recombinations 0.28 eV (22%) too high. In rev-vdW-DF2, 29 differences between them of over 0.2 eV (0.87 on average) were 58% off, and 86% had the right sign. So rev-vdW-DF2 missed our pass mark (0.2 eV and 25%, with differences under 50% off and 85% right in sign). RPBE met it. Trends between faces are barely tested. No measured case had a halogen, a precursor or a large ligand, or was on Mo or a silicide.", "In all 26 whole reactions that were checked against tabulated enthalpies (of metal halides, carbonyls and RuO₄), all four methods put the way from the gaseous precursor to the film too far uphill, by a mean 1.6 to 1.9 eV a molecule (47% to 57% of the mean size). Their spread doesn't show this error, and how it's shared among the steps is unknown.", "That check is of clean faces. Among spectators only two values were checked, water's binding among O on Ru and CO's barrier to burning among O on Rh (with 0.44 of a layer, against the measured 0.5), and the mean absolute error was 0.18 eV (20% of the mean size) in rev-vdW-DF2, 0.33 (37%) in r²SCAN+rVV10, 0.18 (21%) in optB88-vdW and 0.27 (30%) in RPBE. These are too few for a pass.", "A lower arrangement may exist. A fragment that is no step's reactant has seldom had such a start.", "Of 161 random states and tops on covered faces, a search twice as long from another seed found one lower by over 0.1 eV for 29 (18%), by 1.12 eV at most, and only a higher one for 25. It found one for 1 of the 2 that had none.", "In 14 random cases with no spin in the narrower cells, VASP's r²SCAN+rVV10 gave the saddles' heights over their two ends within 0.008 eV of this program's on average (1.0% of their mean size), and 0.04 eV at worst."], "outcome": "On the lowest proposed path DFT couldn't converge this step's saddle, so the barrier is only an estimate, which may be too high or too low. The top is no stationary point: DFT relaxed it with its reacting coordinates held where PET-MAD's path was highest, and with springs on any other bond within the adsorbate that was about to part. Its distances from the slab were held too, as a first relaxation slid away from that point or was otherwise unsound. ", "top_above_the_reactants_eV": {"clean": {"rev-vdW-DF2": 1.15, "r²SCAN+rVV10": 1.25, "optB88-vdW": 1.18, "RPBE": 1.53}}, "top_above_the_free_molecule_eV": {"clean": {"rev-vdW-DF2": -1.62, "r²SCAN+rVV10": -2.02, "optB88-vdW": -1.68, "RPBE": 0.2}}, "in_rev-vdW-DF2": {"apart": {"NiCp(NO)*": "Ni to 1 Ni and 2 Si; N to 2 Si; O to 1 Si"}, "at_the_top": {"bonds_to_the_slab_Å": {"Ni1–Si(s)": [2.15, 2.22], "Ni1–Si(l)": [2.34], "Ni1–Ni(s)": [2.69], "N12–Si(s)": [1.77, 1.99], "O13–Si(s)": [1.68]}, "own_bonds_Å": {"C2–C4": 1.4, "C4–C6": 1.41, "Ni1–C8": 2.2, "C6–C8": 1.43, "Ni1–C10": 2.27, "C2–C10": 1.45, "C8–C10": 1.43, "Ni1–N12": 1.99, "N12–O13": 1.48}, "bader_charge_e": -2.41, "bader_charges_e": {"Ni1": -0.04, "C2": -0.06, "C4": -0.04, "C6": -0.04, "C8": -0.12, "C10": -0.13, "N12": -1.19}, "work_function_eV": {"the_layer_alone": 4.85, "with_it": 4.87}, "wavenumbers_cm-1": "25i 32 54 90 124 144 184 191 245 272 316 355 558 574 623 631 700 718 727 771 775 795 796 869 974 997 1027 1032 1102 1245 1275 1288 1397 1428 3097 3111 3120 3130 3142"}}, "doubts": ["Some of these results are doubtful; see the notes after them."], "notes_on_the_results": {"doubts": ["In rev-vdW-DF2 1 of 5 starts of NiCp(NO)* didn't stay as they were. The lowest of those became Ni(Cp)* + NO*, 0.60 eV below the given state, which may be short-lived."]}, "run_times": ["a search for a fragment's layers with the learned potential PET-MAD (111 atoms): 1,681 s on 16 vCPUs (AMD EPYC).", "anneals by molecular dynamics, and relaxations with a learned potential, and not DFT (93 atoms): 109 s on one shared H100.", "relaxations with a learned potential, and not DFT (93 atoms): 1 s on one shared H100.", "rev-vdW-DF2 relaxation of a slab in our DFT code, 3 runs (93 atoms): 56 to 135 s each on 16 vCPUs (AMD EPYC, Intel Xeon).", "rev-vdW-DF2 single point on a slab in our DFT code, with a search for lower electronic states, 3 runs (93 to 106 atoms): 19 to 874 s each on 16 vCPUs (AMD EPYC, Intel Xeon).", "a search for a fragment's poses with the learned potential PET-MAD (106 atoms): 1,914 s on 16 vCPUs (Intel Xeon).", "a search for a step's saddles with the learned potential PET-MAD (106 atoms): 6,219 s on 16 vCPUs (Intel Xeon).", "rev-vdW-DF2 search for a saddle and its ends in our DFT code, with the learned potential PET-MAD choosing the steps (106 atoms): 6,362 s on 16 vCPUs (Intel Xeon).", "r²SCAN+rVV10 single point on a slab in our DFT code, with a search for lower electronic states, 2 runs (93 to 106 atoms): 116 to 144 s each on 16 vCPUs (AMD EPYC).", "optB88-vdW single point on a slab in our DFT code, with a search for lower electronic states, 2 runs (93 to 106 atoms): 39 to 259 s each on 16 vCPUs (AMD EPYC, Intel Xeon).", "RPBE single point on a slab in our DFT code, with a search for lower electronic states, 2 runs (93 to 106 atoms): 47 to 149 s each on 16 vCPUs (AMD EPYC, Intel Xeon).", "rev-vdW-DF2 relaxation of a held top in our DFT code, with the learned potential PET-MAD choosing the steps (106 atoms): 317 s on 16 vCPUs (Intel Xeon).", "rev-vdW-DF2 force constants of an adsorbate by finite differences in our DFT code, 3 runs (106 atoms): 555 to 1,483 s each on 16 vCPUs (Intel Xeon)."]}